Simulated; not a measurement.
{"formula": "InTaF6", "space_group": "Fm-3m", "property": "orbital make-up of the electronic states", "method": {"name": "r²SCAN, with Löwdin's projections of the states", "program": "our DFT code", "known_error": "In our tests on 61 crystals, our DFT code and VASP agreed within 0.05 eV on a centre and 1 point on a share nine times in ten, but another choice of orbitals often changes a share by 10 to 60% of itself, and typically moves a centre by 0.1 eV, or by 0.3 for an early metal's d and 0.7 for a metal's p."}, "notes": ["Our DFT code projects the states on free atoms' orbitals, made orthogonal by Löwdin's method, and our own script averages over energy, so counts and shares are approximate.", "A shell's centre is the mean energy of the middle 80% of its filled states, over all its element's atoms, and its marks are the means around their 10% and 90% points. Its count includes its share of the bonds, so a formally empty shell has one too.", "What a shell has below the lowest energy that is counted, as in the 2s bands of N, O and F, is left out, so its count can be short.", "Energies are from the valence-band top, and states are counted down to −12 eV, or −17 for In 5s. A shell may have gaps between its marks, so its centre is a mean and needn't be a level. Weight in a distant band can pull a mark far out, and the centre too.", "The shares of the highest filled and the lowest empty state are means over any states that are degenerate with them. Those within 0.3 eV can differ, since a flatter band nearby can outweigh that state.", "The rest of the states lies in shells that aren't named, such as most elements' outer s, or in no orbital, as between the atoms. Most metals' empty p shells aren't projected on, so their neighbours' counts and shares take in part of that weight.", "These states are calculated without spin–orbit coupling, which would split In 5p and Ta 5d.", "The remaining notes are on the crystal's structure and ground state.", "The gap of a halide in r²SCAN is typically 25 to 35% too narrow, by our tests.", "With spin–orbit coupling a gap in r²SCAN is usually too narrow, so it needn't be nearer the real one than the gap without."], "values": {"filled_shells": {"In 5s": {"electrons_per_atom": 2.0, "centre_eV": -0.46, "lower_mark_eV": -4.0, "upper_mark_eV": -0.1}, "In 5p": {"electrons_per_atom": 0.3, "centre_eV": -4.82, "lower_mark_eV": -6.3, "upper_mark_eV": -3.7}, "Ta 5d": {"electrons_per_atom": 2.0, "centre_eV": -5.57, "lower_mark_eV": -6.3, "upper_mark_eV": -5.3}, "F 2p": {"electrons_per_atom": 5.5, "centre_eV": -4.18, "lower_mark_eV": -5.9, "upper_mark_eV": -3.1}}, "shares_within_0.3_eV_of_the_valence_band_top_percent": {"In 5s": 83, "F 2p": 12, "Ta 5d": 2, "the rest": 3}, "shares_within_0.3_eV_of_the_conduction_band_bottom_percent": {"Ta 5d": 71, "F 2p": 21, "In 5p": 3, "the rest": 5}, "shares_of_the_highest_filled_state_percent": {"In 5s": 81, "F 2p": 17, "the rest": 2}, "shares_of_the_lowest_empty_state_percent": {"Ta 5d": 64, "F 2p": 17, "In 5p": 14, "the rest": 5}}, "structure": {"cell": {"a": 9.369}, "sites": [["In", "4a", 0, 0, 0], ["Ta", "4b", 0.5, 0.5, 0.5], ["F", "24e", 0.2964, 0, 0]], "relaxed_in": "r²SCAN", "starting_structure": "a calculated one, made by putting other elements into a structure from the Materials Project or the Crystallography Open Database and relaxing it with the learned potential PET-OMat"}, "ground_state": {"method": "r²SCAN", "program": "our DFT code", "energy_above_hull_meV_per_atom": 27, "magnetic_order": "none"}, "notes_on_the_results": {"notes": ["The remaining notes are on the crystal's structure and ground state.", "The crystal lies 27 meV per atom above another structure of this formula, one built by analogy with a form of InTaCl₆, in space group P1."]}, "run_times": {"this_property": ["Our DFT code, r²SCAN single point with density of states (8 atoms, 5×5×5 k-mesh, 10×10×10 k-mesh for the density of states): 5 s on 16 vCPUs (AMD EPYC)."]}}